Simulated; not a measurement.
{"material": "Pt₂Ga₃ on AlSb(110)", "family": "metallic compounds on III–V and II–VI semiconductors", "design": {"semiconductor": "AlSb", "face": "(110)", "contact": "Pt2Ga3"}, "name": "Pt₂Ga₃ on AlSb(110)", "semiconductor": "AlSb", "semiconductor_face": "(110)", "contact": "Pt2Ga3", "contact_structure": "relaxed from COD 7221119", "contact_space_group": "P-3m1", "spin": "none, so any magnetic order is left out", "terminating_element": null, "segregated_element": null, "method": "Periodic cells of alternating semiconductor and contact, each with two interfaces and its own orientation of the contact, which takes the strain. The learned potential PET-MAD chose each cell's endings and arrangement. Our DFT code then relaxed all but the semiconductor's middle in r²SCAN (PAW, 480 eV). A barrier joins r²SCAN's Fermi level to the bulk's HSE06 band edges through the electrostatic potential in that middle, with spin–orbit coupling in the valence edge. It and the interface energy are means of the cell's two interfaces. The interface energy is against the bulk semiconductor and the strained contact, whose strain energy is the learned potential's, at the chemical potentials given, which are in the middle of any range that is left free, and against the pure element for any added atoms. That with no reservoir has each cell at the potentials that favour it least, of those that the two crystals allow. A relaxation has settled once its forces are under 0.12 eV/Å and the next step promises under 0.03 eV, or once they are under 0.35 eV/Å and two steps have gained under 0.03 eV.", "check_against_measurements": {"summary": "This method failed its comparison with measurements on such contacts. Against 47 published barriers of cleanly laid contacts on III–V crystals, nearly all pure metals and two on an antimony-covered face, it was 0.30 eV off (root mean square), and 0.19 eV too low on average. The difference between two contacts on one crystal was 0.22 eV off, which is worse than the 0.17 eV of predicting none, though the difference between two semiconductors under one metal did beat that. These compounds, the ordered alloys and interface energies are unchecked. So these values are this method's, and aren't known to be a real contact's.", "properties": {}}, "notes": ["every interface is clean and at 0 K; the search lets the outer 3 to 4 Å of each crystal mix, which for a reactive metal can take up most or all of the contact, as that may be only 11 Å thick", "the search is short and can miss the lowest arrangement, and the barriers have no image lowering or band bending", "the k-mesh is shifted to leave out the zone's centre, so states at a band's very edge aren't sampled; a negative barrier means that the Fermi level lies in the band, and its size is rough", "VASP supplied the band edges' small steps from the k-mesh to the true extrema, and the spin–orbit shift"], "electron_barrier_eV": 1.09, "hole_barrier_eV": 0.48, "hse06_band_gap_eV": 1.57, "interface_energy_J_per_m2": 0.38, "interface_energy_with_no_reservoir_J_per_m2": 0.76, "values_are": "means over the cells", "cells_without_a_result": 0, "barrier_standard_error_eV": 0.1, "barrier_standard_error_is": "from the 0.14 eV by which such a contact's cells usually scatter", "chemical_potentials_against_the_elements_eV": {"Al": -0.27, "Sb": -0.27, "Pt": -0.8, "Ga": -0.54}, "cells": [{"contact_face": "(0001)", "contact_strains_percent": [5.0, -5.9], "area_angstrom2": 108.0, "formula": "Al50Ga63Pt49Sb47", "electron_barrier_eV": 1.02, "hole_barrier_eV": 0.55, "interface_energy_J_per_m2": 0.3, "rough_electron_barriers_at_the_semiconductors_upper_and_lower_faces_from_the_field_in_its_middle_eV": [1.11, 0.93], "k_mesh": [4, 2, 1], "largest_force_eV_per_angstrom": 0.106, "relaxation_settled": true, "thickest_mixed_layer_angstrom": 1.0, "contact_atoms": 112, "contact_atoms_over_3.6_angstrom_from_the_semiconductors": 79, "structure_from_the_learned_potential": {"lattice_angstrom": [[4.37, 6.18, 0.0], [-13.11, 6.18, 0.0], [-4.514, 1.759, 42.683]], "species": ["Ga", "Ga", "Ga", "Ga", "Ga", "Ga", "Ga", "Ga", "Ga", "Ga", "Ga", "Ga", "Ga", "Ga", "Pt", "Pt", "Pt", "Pt", "Pt", "Pt", "Pt", "Al", "Al", "Al", "Al", "Sb", "Sb", "Sb", "Al", "Al", "Sb", "Sb", "Sb", "Sb", "Al", "Al", "Sb", "Sb", "Al", "Al", "Al", "Al", "Sb", "Sb", "Al", "Al", "Al", "Al", "Sb", "Sb", "Sb", "Sb", "Al", "Al", "Al", "Al", "Sb", "Sb", "Sb", "Sb", "Al", "Al", "Al", "Al", "Sb", "Sb", "Sb", "Sb", "Al", "Al", "Al", "Al", "Sb", "Sb", "Sb", "Sb", "Al", "Al", "Al", "Al", "Sb", "Sb", "Sb", "Sb", "Al", "Al", "Al", "Al", "Sb", "Sb", "Sb", "Sb", "Sb", "Sb", "Al", "Sb", "Al", "Al", "Sb", "Al", "Al", "Al", "Al", "Sb", "Al", "Sb", "Sb", "Sb", "Sb", "Sb", "Al", "Sb", "Sb", "Pt", "Pt", "Al", "Al", "Al", "Al", "Al", "Pt", "Pt", "Pt", "Ga", "Pt", "Pt", "Ga", "Ga", "Ga", "Ga", "Ga", "Ga", "Pt", "Pt", "Pt", "Pt", "Pt", "Pt", "Pt", "Ga", "Ga", "Ga", "Ga", "Ga", "Ga", "Ga", "Ga", "Ga", "Ga", "Ga", "Ga", "Ga", "Ga", "Pt", "Pt", "Pt", "Pt", "Pt", "Pt", "Pt", "Ga", "Ga", "Ga", "Ga", "Ga", "Ga", "Ga", "Pt", "Pt", "Pt", "Pt", "Pt", "Pt", "Pt", "Ga", "Ga", "Ga", "Ga", "Ga", "Ga", "Ga", "Ga", "Ga", "Ga", "Ga", "Ga", "Ga", "Ga", "Pt", "Pt", "Pt", "Pt", "Pt", "Pt", "Pt", "Ga", "Ga", "Ga", "Ga", "Ga", "Ga", "Ga", "Pt", "Pt", "Pt", "Pt", "Pt", "Pt", "Pt"], "cartesian_positions_angstrom": [[-10.352, 6.286, -15.434], [0.249, 7.228, -15.454], [-0.379, 2.8, -15.46], [-7.243, 3.668, -15.313], [-9.772, 10.73, -15.234], [-3.537, 5.443, -15.212], [-6.578, 8.073, -15.166], [0.95, 4.86, -13.874], [-5.195, 10.144, -13.782], [0.275, 0.438, -13.788], [-2.722, 3.13, -13.822], [-2.178, 7.406, -13.768], [-8.933, 8.444, -13.64], [-5.91, 5.726, -13.622], [-10.372, 6.278, -12.994], [0.205, 7.205, -13.006], [-0.394, 2.84, -13.012], [-7.254, 3.616, -12.79], [-9.796, 10.903, -12.66], [-3.508, 5.347, -12.642], [-6.646, 8.122, -12.553], [-7.4, 10.521, -12.32], [-4.907, 3.268, -12.318], [-1.052, 5.193, -12.134], [-8.073, 6.027, -12.049], [-11.163, 8.569, -11.953], [-1.895, 1.007, -11.715], [-4.167, 7.722, -11.596], [-6.505, 9.028, -10.121], [-6.728, 3.308, -10.131], [-4.124, 4.513, -9.978], [-8.71, 10.788, -9.876], [-8.88, 4.829, -9.762], [-0.09, 4.646, -9.663], [-2.036, 2.842, -9.642], [2.164, 3.257, -9.496], [-2.222, 7.881, -7.809], [-6.508, 7.731, -7.735], [-4.31, 6.185, -7.714], [-8.73, 12.332, -7.655], [-0.148, 6.24, -7.577], [-8.714, 6.244, -7.565], [-10.94, 7.682, -7.554], [-2.219, 1.39, -7.488], [-6.555, 9.27, -5.463], [-6.555, 3.09, -5.463], [-10.925, 9.27, -5.463], [-2.185, 3.09, -5.463], [-8.74, 4.635, -5.463], [-4.37, 4.635, -5.463], [-8.74, 10.816, -5.463], [0.0, 4.635, -5.463], [-8.74, 6.18, -3.278], [-4.37, 6.18, -3.278], [0.0, 0.0, -3.278], [0.0, 6.18, -3.278], [-6.555, 7.725, -3.278], [-2.185, 7.725, -3.278], [-10.925, 7.725, -3.278], [-2.185, 1.545, -3.278], [-6.555, 9.27, -1.092], [-6.555, 3.09, -1.092], [-10.925, 9.27, -1.092], [-2.185, 3.09, -1.092], [-8.74, 4.635, -1.092], [-4.37, 4.635, -1.092], [-8.74, 10.816, -1.092], [0.0, 4.635, -1.092], [-8.74, 6.18, 1.092], [-4.37, 6.18, 1.092], [0.0, 0.0, 1.092], [0.0, 6.18, 1.092], [-6.555, 7.725, 1.092], [-2.185, 7.725, 1.092], [-10.925, 7.725, 1.092], [-2.185, 1.545, 1.092], [-6.555, 9.27, 3.278], [-6.555, 3.09, 3.278], [2.185, 3.09, 3.278], [-2.185, 3.09, 3.278], [-8.74, 4.635, 3.278], [-4.37, 4.635, 3.278], [-8.74, 10.816, 3.278], [0.0, 4.635, 3.278], [-8.74, 6.18, 5.463], [-4.37, 6.18, 5.463], [0.0, 0.0, 5.463], [0.0, 6.18, 5.463], [-6.555, 7.725, 5.463], [-2.185, 7.725, 5.463], [-10.925, 7.725, 5.463], [-2.185, 1.545, 5.463], [-4.385, 4.558, 7.572], [-8.686, 10.8, 7.608], [-2.167, 3.082, 7.624], [0.008, 4.628, 7.642], [-10.893, 9.296, 7.67], [-2.247, 9.262, 7.669], [-8.794, 4.641, 7.674], [-6.552, 9.211, 7.699], [-4.395, 6.104, 9.708], [-13.003, 6.244, 9.712], [-0.061, 6.282, 9.725], [-2.149, 1.494, 9.751], [-8.811, 6.231, 9.824], [-6.551, 7.651, 9.897], [-2.268, 7.764, 9.897], [-10.936, 7.935, 10.04], [-8.389, 10.712, 11.746], [-4.43, 4.516, 11.879], [-2.08, 3.003, 11.943], [-0.174, 4.881, 11.997], [-8.258, 4.941, 12.218], [2.154, 3.571, 12.313], [-2.173, 8.97, 12.337], [-6.818, 8.53, 12.489], [-10.456, 7.377, 12.845], [-3.597, 6.874, 13.025], [-0.032, 8.102, 13.279], [2.793, 5.757, 13.27], [-4.73, 9.017, 13.72], [-8.252, 7.05, 13.912], [-12.208, 6.017, 13.938], [0.487, 2.418, 14.019], [-1.404, 6.152, 14.011], [-2.036, 1.837, 14.11], [-9.429, 9.443, 14.591], [-9.966, 5.076, 14.724], [-3.016, 4.281, 14.902], [-2.269, 8.919, 14.91], [-5.994, 6.854, 14.936], [0.774, 5.997, 15.295], [-6.965, 9.225, 15.579], [-3.663, 6.726, 15.673], [-10.665, 7.428, 15.748], [-0.628, 3.911, 15.783], [3.127, 5.549, 15.79], [-4.34, 2.257, 15.831], [-7.604, 4.929, 15.793], [-5.155, 4.623, 16.644], [-4.54, 9.02, 16.65], [1.751, 3.543, 16.706], [-7.643, 11.579, 16.675], [-1.778, 1.808, 16.739], [-8.324, 7.285, 16.706], [-1.403, 6.392, 16.8], [-0.664, 3.989, 18.268], [3.066, 5.646, 18.286], [-3.812, 6.665, 18.214], [-4.389, 2.249, 18.303], [-6.935, 9.262, 18.135], [-7.568, 4.879, 18.255], [-10.694, 7.453, 18.246], [-2.015, 1.877, 19.236], [1.699, 3.617, 19.261], [-5.168, 4.625, 19.187], [-1.43, 6.327, 19.301], [-8.283, 7.231, 19.223], [-4.574, 8.991, 19.186], [-7.643, 11.557, 19.217], [-2.859, 4.255, 20.113], [0.915, 6.002, 20.11], [-5.97, 6.94, 20.143], [-2.238, 8.706, 20.103], [-9.078, 9.546, 20.138], [-9.707, 5.147, 20.167], [0.286, 1.556, 20.152], [-0.538, 3.928, 21.041], [3.227, 5.706, 21.074], [-3.658, 6.631, 21.056], [-4.269, 2.199, 21.024], [-6.76, 9.266, 21.067], [-7.378, 4.849, 21.049], [-10.502, 7.48, 21.061], [-1.887, 1.89, 22.042], [1.848, 3.652, 22.059], [-4.994, 4.548, 22.026], [-1.254, 6.301, 22.013], [-8.121, 7.206, 22.047], [-4.375, 8.975, 22.041], [-7.499, 11.611, 22.058], [-0.581, 3.959, 23.546], [3.153, 5.719, 23.575], [-3.703, 6.624, 23.544], [-4.304, 2.194, 23.53], [-6.824, 9.266, 23.563], [-7.435, 4.864, 23.551], [-10.575, 7.489, 23.568], [-1.931, 1.899, 24.55], [1.762, 3.646, 24.56], [-5.031, 4.544, 24.526], [-1.277, 6.312, 24.482], [-8.199, 7.206, 24.538], [-4.444, 8.991, 24.546], [-7.562, 11.617, 24.554], [-2.677, 4.241, 25.439], [0.991, 5.996, 25.525], [-5.863, 6.927, 25.506], [-2.094, 8.686, 25.392], [-9.02, 9.513, 25.448], [-9.638, 5.168, 25.484], [0.403, 1.611, 25.491], [-0.382, 3.994, 26.526], [3.328, 5.645, 26.349], [-3.482, 6.6, 26.277], [-4.184, 2.155, 26.377], [-6.713, 9.24, 26.379], [-7.303, 4.911, 26.319], [-10.402, 7.515, 26.498]]}, "structure_relaxed_in_r2scan": {"lattice_angstrom": [[4.37, 6.18, 0.0], [-13.11, 6.18, 0.0], [-4.545, 1.748, 42.682]], "species": ["Ga", "Ga", "Ga", "Ga", "Ga", "Ga", "Ga", "Ga", "Ga", "Ga", "Ga", "Ga", "Ga", "Ga", "Pt", "Pt", "Pt", "Pt", "Pt", "Pt", "Pt", "Al", "Al", "Al", "Al", "Sb", "Sb", "Sb", "Al", "Al", "Sb", "Sb", "Sb", "Sb", "Al", "Al", "Sb", "Sb", "Al", "Al", "Al", "Al", "Sb", "Sb", "Al", "Al", "Al", "Al", "Sb", "Sb", "Sb", "Sb", "Al", "Al", "Al", "Al", "Sb", "Sb", "Sb", "Sb", "Al", "Al", "Al", "Al", "Sb", "Sb", "Sb", "Sb", "Al", "Al", "Al", "Al", "Sb", "Sb", "Sb", "Sb", "Al", "Al", "Al", "Al", "Sb", "Sb", "Sb", "Sb", "Al", "Al", "Al", "Al", "Sb", "Sb", "Sb", "Sb", "Sb", "Sb", "Al", "Sb", "Al", "Al", "Sb", "Al", "Al", "Al", "Al", "Sb", "Al", "Sb", "Sb", "Sb", "Sb", "Sb", "Al", "Sb", "Sb", "Pt", "Pt", "Al", "Al", "Al", "Al", "Al", "Pt", "Pt", "Pt", "Ga", "Pt", "Pt", "Ga", "Ga", "Ga", "Ga", "Ga", "Ga", "Pt", "Pt", "Pt", "Pt", "Pt", "Pt", "Pt", "Ga", "Ga", "Ga", "Ga", "Ga", "Ga", "Ga", "Ga", "Ga", "Ga", "Ga", "Ga", "Ga", "Ga", "Pt", "Pt", "Pt", "Pt", "Pt", "Pt", "Pt", "Ga", "Ga", "Ga", "Ga", "Ga", "Ga", "Ga", "Pt", "Pt", "Pt", "Pt", "Pt", "Pt", "Pt", "Ga", "Ga", "Ga", "Ga", "Ga", "Ga", "Ga", "Ga", "Ga", "Ga", "Ga", "Ga", "Ga", "Ga", "Pt", "Pt", "Pt", "Pt", "Pt", "Pt", "Pt", "Ga", "Ga", "Ga", "Ga", "Ga", "Ga", "Ga", "Pt", "Pt", "Pt", "Pt", "Pt", "Pt", "Pt"], "cartesian_positions_angstrom": [[-10.345, 6.262, -15.435], [0.248, 7.243, -15.447], [-0.409, 2.815, -15.472], [-7.282, 3.654, -15.287], [-9.767, 10.731, -15.199], [-3.541, 5.442, -15.198], [-6.566, 8.047, -15.144], [0.95, 4.848, -13.871], [-5.199, 10.128, -13.79], [0.263, 0.41, -13.778], [-2.709, 3.139, -13.826], [-2.162, 7.365, -13.726], [-8.922, 8.427, -13.612], [-5.888, 5.701, -13.593], [-10.366, 6.256, -12.968], [0.239, 7.212, -12.994], [-0.389, 2.814, -13.029], [-7.264, 3.623, -12.742], [-9.792, 10.906, -12.596], [-3.473, 5.328, -12.611], [-6.63, 8.129, -12.531], [-7.405, 10.492, -12.345], [-4.903, 3.276, -12.342], [-1.025, 5.188, -12.164], [-8.037, 6.07, -12.084], [-11.154, 8.595, -11.964], [-1.872, 1.02, -11.675], [-4.162, 7.697, -11.589], [-6.529, 8.998, -10.141], [-6.714, 3.31, -10.139], [-4.124, 4.495, -9.956], [-8.732, 10.786, -9.863], [-8.906, 4.814, -9.811], [-0.084, 4.634, -9.666], [-2.028, 2.847, -9.621], [2.157, 3.234, -9.485], [-2.228, 7.888, -7.808], [-6.517, 7.739, -7.731], [-4.312, 6.187, -7.719], [-8.737, 12.346, -7.651], [-0.15, 6.233, -7.584], [-8.71, 6.226, -7.59], [-10.935, 7.675, -7.535], [-2.232, 1.396, -7.477], [-6.555, 9.27, -5.463], [-6.555, 3.09, -5.463], [-10.925, 9.27, -5.463], [-2.185, 3.09, -5.463], [-8.74, 4.635, -5.463], [-4.37, 4.635, -5.463], [-8.74, 10.816, -5.463], [0.0, 4.635, -5.463], [-8.74, 6.18, -3.278], [-4.37, 6.18, -3.278], [0.0, 0.0, -3.278], [0.0, 6.18, -3.278], [-6.555, 7.725, -3.278], [-2.185, 7.725, -3.278], [-10.925, 7.725, -3.278], [-2.185, 1.545, -3.278], [-6.555, 9.27, -1.092], [-6.555, 3.09, -1.092], [-10.925, 9.27, -1.092], [-2.185, 3.09, -1.092], [-8.74, 4.635, -1.092], [-4.37, 4.635, -1.092], [-8.74, 10.816, -1.092], [0.0, 4.635, -1.092], [-8.74, 6.18, 1.092], [-4.37, 6.18, 1.092], [0.0, 0.0, 1.092], [0.0, 6.18, 1.092], [-6.555, 7.725, 1.092], [-2.185, 7.725, 1.092], [-10.925, 7.725, 1.092], [-2.185, 1.545, 1.092], [-6.555, 9.27, 3.278], [-6.555, 3.09, 3.278], [2.185, 3.09, 3.278], [-2.185, 3.09, 3.278], [-8.74, 4.635, 3.278], [-4.37, 4.635, 3.278], [-8.74, 10.816, 3.278], [0.0, 4.635, 3.278], [-8.74, 6.18, 5.463], [-4.37, 6.18, 5.463], [0.0, 0.0, 5.463], [0.0, 6.18, 5.463], [-6.555, 7.725, 5.463], [-2.185, 7.725, 5.463], [-10.925, 7.725, 5.463], [-2.185, 1.545, 5.463], [-4.39, 4.546, 7.543], [-8.695, 10.818, 7.613], [-2.158, 3.091, 7.614], [0.023, 4.628, 7.637], [-10.879, 9.291, 7.691], [-2.244, 9.242, 7.68], [-8.782, 4.631, 7.655], [-6.561, 9.221, 7.695], [-4.407, 6.108, 9.647], [-12.993, 6.246, 9.731], [-0.047, 6.289, 9.716], [-2.141, 1.524, 9.746], [-8.792, 6.195, 9.822], [-6.549, 7.675, 9.904], [-2.276, 7.738, 9.895], [-10.906, 7.911, 10.055], [-8.386, 10.706, 11.741], [-4.49, 4.532, 11.825], [-2.089, 3.034, 11.938], [-0.186, 4.892, 11.984], [-8.147, 4.901, 12.203], [2.156, 3.592, 12.31], [-2.166, 8.87, 12.372], [-6.786, 8.561, 12.524], [-10.451, 7.422, 12.925], [-3.671, 6.859, 13.059], [0.015, 8.178, 13.297], [2.81, 5.766, 13.282], [-4.692, 9.087, 13.744], [-8.208, 7.019, 13.848], [-12.194, 5.99, 13.934], [0.488, 2.435, 14.001], [-1.396, 6.261, 13.962], [-2.019, 1.879, 14.091], [-9.382, 9.468, 14.625], [-9.981, 5.072, 14.785], [-3.008, 4.304, 14.966], [-2.26, 8.89, 14.948], [-5.991, 6.78, 14.959], [0.781, 6.017, 15.252], [-6.961, 9.13, 15.565], [-3.647, 6.715, 15.665], [-10.66, 7.445, 15.726], [-0.658, 3.962, 15.774], [3.098, 5.54, 15.787], [-4.312, 2.277, 15.855], [-7.626, 4.897, 15.803], [-5.182, 4.608, 16.686], [-4.552, 8.999, 16.662], [1.728, 3.548, 16.708], [-7.674, 11.584, 16.648], [-1.775, 1.814, 16.739], [-8.322, 7.242, 16.692], [-1.375, 6.409, 16.814], [-0.631, 4.005, 18.264], [3.102, 5.675, 18.277], [-3.786, 6.669, 18.217], [-4.364, 2.266, 18.322], [-6.927, 9.273, 18.11], [-7.535, 4.882, 18.275], [-10.672, 7.49, 18.241], [-1.967, 1.921, 19.224], [1.723, 3.666, 19.265], [-5.139, 4.66, 19.222], [-1.417, 6.346, 19.308], [-8.262, 7.278, 19.204], [-4.557, 9.016, 19.187], [-7.594, 11.591, 19.185], [-2.85, 4.26, 20.135], [0.918, 6.015, 20.117], [-5.978, 6.953, 20.145], [-2.24, 8.702, 20.13], [-9.072, 9.556, 20.138], [-9.698, 5.14, 20.176], [0.292, 1.551, 20.166], [-0.555, 3.894, 21.034], [3.213, 5.678, 21.064], [-3.686, 6.617, 21.062], [-4.269, 2.179, 21.002], [-6.778, 9.26, 21.078], [-7.4, 4.828, 21.056], [-10.513, 7.446, 21.048], [-1.907, 1.872, 22.057], [1.824, 3.638, 22.056], [-5.028, 4.538, 22.035], [-1.28, 6.298, 22.008], [-8.148, 7.199, 22.058], [-4.405, 8.959, 22.063], [-7.52, 11.598, 22.068], [-0.582, 3.955, 23.54], [3.165, 5.727, 23.579], [-3.693, 6.61, 23.552], [-4.285, 2.2, 23.524], [-6.821, 9.277, 23.581], [-7.432, 4.864, 23.564], [-10.569, 7.496, 23.566], [-1.942, 1.936, 24.582], [1.752, 3.675, 24.562], [-5.033, 4.551, 24.544], [-1.273, 6.331, 24.48], [-8.203, 7.25, 24.562], [-4.446, 8.999, 24.576], [-7.557, 11.642, 24.572], [-2.683, 4.257, 25.449], [0.968, 5.996, 25.526], [-5.862, 6.927, 25.476], [-2.098, 8.687, 25.384], [-9.038, 9.508, 25.459], [-9.662, 5.167, 25.477], [0.399, 1.62, 25.45], [-0.408, 3.975, 26.563], [3.284, 5.613, 26.346], [-3.496, 6.59, 26.305], [-4.223, 2.139, 26.41], [-6.751, 9.225, 26.428], [-7.36, 4.93, 26.315], [-10.453, 7.468, 26.536]]}}, {"contact_face": "(01-11)", "contact_strains_percent": [2.9, -3.5], "area_angstrom2": 108.0, "formula": "Al53Ga54Pt40Sb51", "electron_barrier_eV": 1.16, "hole_barrier_eV": 0.42, "interface_energy_J_per_m2": 0.47, "rough_electron_barriers_at_the_semiconductors_upper_and_lower_faces_from_the_field_in_its_middle_eV": [1.1, 1.21], "k_mesh": [4, 2, 1], "largest_force_eV_per_angstrom": 0.049, "relaxation_settled": true, "thickest_mixed_layer_angstrom": 0.8, "contact_atoms": 94, "contact_atoms_over_3.6_angstrom_from_the_semiconductors": 60, "structure_from_the_learned_potential": {"lattice_angstrom": [[8.74, 0.0, 0.0], [0.0, 12.361, 0.0], [-3.91, 1.55, 41.772]], "species": ["Ga", "Ga", "Ga", "Ga", "Ga", "Ga", "Ga", "Ga", "Pt", "Pt", "Pt", "Pt", "Al", "Ga", "Ga", "Ga", "Pt", "Pt", "Pt", "Pt", "Ga", "Ga", "Ga", "Ga", "Al", "Al", "Al", "Al", "Sb", "Sb", "Sb", "Sb", "Sb", "Sb", "Sb", "Sb", "Al", "Al", "Al", "Al", "Al", "Al", "Al", "Al", "Sb", "Sb", "Sb", "Sb", "Al", "Al", "Al", "Al", "Sb", "Sb", "Sb", "Sb", "Al", "Al", "Al", "Al", "Sb", "Sb", "Sb", "Sb", "Al", "Al", "Al", "Al", "Sb", "Sb", "Sb", "Sb", "Al", "Al", "Al", "Al", "Sb", "Sb", "Sb", "Sb", "Al", "Al", "Al", "Al", "Sb", "Sb", "Sb", "Sb", "Al", "Al", "Al", "Al", "Sb", "Sb", "Sb", "Sb", "Sb", "Sb", "Al", "Al", "Sb", "Sb", "Al", "Al", "Al", "Al", "Sb", "Sb", "Al", "Al", "Sb", "Sb", "Sb", "Sb", "Sb", "Sb", "Al", "Al", "Al", "Al", "Sb", "Sb", "Sb", "Al", "Al", "Al", "Al", "Pt", "Pt", "Pt", "Pt", "Ga", "Ga", "Ga", "Pt", "Pt", "Pt", "Pt", "Ga", "Ga", "Ga", "Ga", "Ga", "Ga", "Ga", "Ga", "Pt", "Pt", "Pt", "Pt", "Ga", "Ga", "Ga", "Ga", "Pt", "Pt", "Pt", "Pt", "Ga", "Ga", "Ga", "Ga", "Ga", "Ga", "Ga", "Ga", "Pt", "Pt", "Pt", "Pt", "Ga", "Ga", "Ga", "Ga", "Pt", "Pt", "Pt", "Pt", "Ga", "Ga", "Ga", "Ga", "Ga", "Ga", "Ga", "Ga", "Pt", "Pt", "Pt", "Pt", "Ga", "Ga", "Ga", "Ga", "Pt", "Pt", "Pt", "Pt"], "cartesian_positions_angstrom": [[3.316, 10.037, -16.542], [7.684, 10.027, -16.531], [5.45, 3.846, -16.53], [1.065, 3.854, -16.534], [5.58, 1.304, -15.431], [3.19, 7.492, -15.431], [1.213, 1.308, -15.432], [7.557, 7.475, -15.413], [0.984, 5.966, -14.91], [3.406, 12.149, -14.919], [7.784, 12.146, -14.919], [5.392, 5.945, -14.913], [7.631, 4.572, -14.486], [3.258, 4.585, -14.414], [5.506, 10.757, -14.428], [1.142, 10.766, -14.425], [1.119, 3.344, -13.795], [5.55, 3.324, -13.783], [7.606, 9.508, -13.785], [3.243, 9.508, -13.786], [3.382, 1.99, -13.736], [7.756, 1.976, -13.725], [1.004, 8.164, -13.719], [5.364, 8.142, -13.714], [5.266, 5.605, -12.382], [0.803, 5.664, -12.369], [3.58, 11.848, -12.373], [7.929, 11.835, -12.375], [1.517, 1.45, -11.776], [5.878, 1.436, -11.765], [2.87, 7.607, -11.764], [7.247, 7.626, -11.758], [4.405, 4.643, -9.916], [4.348, 10.811, -9.912], [0.031, 4.631, -9.906], [8.723, 10.819, -9.914], [2.178, 3.073, -9.755], [2.202, 9.246, -9.76], [6.54, 3.066, -9.743], [6.578, 9.255, -9.743], [4.419, 12.334, -7.684], [4.32, 6.158, -7.682], [8.692, 6.156, -7.681], [0.054, 12.337, -7.682], [2.247, 1.516, -7.607], [2.13, 7.696, -7.607], [6.501, 7.692, -7.603], [6.615, 1.508, -7.6], [2.185, 3.09, -5.463], [2.185, 9.27, -5.463], [6.555, 3.09, -5.463], [6.555, 9.27, -5.463], [0.0, 10.816, -5.463], [0.0, 4.635, -5.463], [4.37, 10.816, -5.463], [4.37, 4.635, -5.463], [4.37, 6.18, -3.278], [4.37, 0.0, -3.278], [0.0, 6.18, -3.278], [0.0, 0.0, -3.278], [2.185, 1.545, -3.278], [2.185, 7.725, -3.278], [6.555, 1.545, -3.278], [6.555, 7.725, -3.278], [6.555, 9.27, -1.092], [6.555, 3.09, -1.092], [2.185, 9.27, -1.092], [2.185, 3.09, -1.092], [4.37, 4.635, -1.092], [4.37, 10.816, -1.092], [0.0, 4.635, -1.092], [0.0, 10.816, -1.092], [0.0, 0.0, 1.092], [0.0, 6.18, 1.092], [4.37, 0.0, 1.092], [4.37, 6.18, 1.092], [6.555, 7.725, 1.092], [6.555, 1.545, 1.092], [2.185, 7.725, 1.092], [2.185, 1.545, 1.092], [2.185, 3.09, 3.278], [2.185, 9.27, 3.278], [6.555, 3.09, 3.278], [6.555, 9.27, 3.278], [0.0, 10.816, 3.278], [0.0, 4.635, 3.278], [4.37, 10.816, 3.278], [4.37, 4.635, 3.278], [4.37, 6.18, 5.463], [4.37, 0.0, 5.463], [0.0, 6.18, 5.463], [0.0, 0.0, 5.463], [2.185, 1.545, 5.463], [2.185, 7.725, 5.463], [6.555, 1.545, 5.463], [6.555, 7.725, 5.463], [0.023, 4.52, 7.551], [4.391, 4.518, 7.55], [2.158, 9.352, 7.604], [6.527, 9.347, 7.606], [8.714, 10.886, 7.696], [4.347, 10.887, 7.698], [2.203, 2.983, 7.724], [6.574, 2.986, 7.729], [4.338, 6.278, 9.498], [8.716, 6.278, 9.5], [6.548, 7.76, 9.721], [2.179, 7.771, 9.722], [8.744, 12.35, 9.962], [4.372, 12.348, 9.97], [2.183, 1.533, 10.056], [6.552, 1.532, 10.068], [8.587, 4.592, 11.554], [4.205, 4.617, 11.563], [0.219, 10.588, 12.02], [4.601, 10.585, 12.031], [6.35, 3.219, 12.234], [6.746, 8.836, 12.241], [1.999, 3.198, 12.243], [2.376, 8.848, 12.245], [0.033, 7.134, 13.05], [4.395, 7.136, 13.064], [3.806, 1.436, 14.148], [1.413, 10.963, 14.39], [5.793, 10.942, 14.414], [8.208, 4.465, 14.399], [3.839, 4.432, 14.458], [3.519, 9.578, 14.597], [7.894, 9.576, 14.592], [6.05, 3.144, 14.677], [1.658, 3.167, 14.71], [8.179, 1.802, 15.131], [1.476, 8.322, 15.274], [5.847, 8.304, 15.265], [8.149, 6.658, 15.636], [3.79, 6.627, 15.652], [1.609, 0.558, 15.802], [5.9, 0.554, 15.821], [6.013, 5.238, 16.078], [1.614, 5.254, 16.081], [8.084, 11.502, 16.182], [3.724, 11.477, 16.235], [8.102, 8.888, 17.263], [3.736, 8.871, 17.261], [5.864, 2.716, 17.307], [1.604, 2.712, 17.33], [5.963, 7.413, 17.633], [1.586, 7.414, 17.631], [8.102, 1.231, 17.769], [3.726, 1.225, 17.814], [8.131, 6.04, 18.166], [1.548, 12.248, 18.259], [3.762, 6.038, 18.172], [5.917, 12.262, 18.275], [3.743, 10.813, 18.814], [5.94, 4.732, 18.784], [8.116, 10.842, 18.798], [1.558, 4.737, 18.787], [5.928, 9.396, 19.164], [8.112, 3.266, 19.149], [1.55, 9.393, 19.166], [3.747, 3.265, 19.185], [5.945, 6.89, 20.316], [8.127, 0.701, 20.348], [1.565, 6.888, 20.318], [3.752, 0.696, 20.357], [8.126, 5.429, 20.712], [1.569, 11.593, 20.732], [3.758, 5.43, 20.702], [5.932, 11.591, 20.732], [1.568, 4.052, 21.259], [3.746, 10.238, 21.298], [5.944, 4.054, 21.26], [8.117, 10.238, 21.279], [5.933, 8.866, 21.823], [8.126, 2.698, 21.819], [1.554, 8.865, 21.82], [3.757, 2.7, 21.826], [8.107, 7.407, 22.2], [1.576, 1.233, 22.198], [3.74, 7.418, 22.175], [5.95, 1.232, 22.197], [8.11, 4.874, 23.36], [1.578, 11.039, 23.368], [3.739, 4.876, 23.341], [5.941, 11.036, 23.368], [1.56, 3.407, 23.749], [3.751, 9.568, 23.764], [5.936, 3.408, 23.75], [8.127, 9.581, 23.752], [3.78, 2.029, 24.326], [5.909, 8.194, 24.322], [8.148, 2.024, 24.32], [1.531, 8.189, 24.318], [8.067, 6.856, 24.862], [1.618, 0.675, 24.841], [3.698, 6.852, 24.842], [5.986, 0.672, 24.837]]}, "structure_relaxed_in_r2scan": {"lattice_angstrom": [[8.74, 0.0, 0.0], [0.0, 12.361, 0.0], [-3.911, 1.59, 41.807]], "species": ["Ga", "Ga", "Ga", "Ga", "Ga", "Ga", "Ga", "Ga", "Pt", "Pt", "Pt", "Pt", "Al", "Ga", "Ga", "Ga", "Pt", "Pt", "Pt", "Pt", "Ga", "Ga", "Ga", "Ga", "Al", "Al", "Al", "Al", "Sb", "Sb", "Sb", "Sb", "Sb", "Sb", "Sb", "Sb", "Al", "Al", "Al", "Al", "Al", "Al", "Al", "Al", "Sb", "Sb", "Sb", "Sb", "Al", "Al", "Al", "Al", "Sb", "Sb", "Sb", "Sb", "Al", "Al", "Al", "Al", "Sb", "Sb", "Sb", "Sb", "Al", "Al", "Al", "Al", "Sb", "Sb", "Sb", "Sb", "Al", "Al", "Al", "Al", "Sb", "Sb", "Sb", "Sb", "Al", "Al", "Al", "Al", "Sb", "Sb", "Sb", "Sb", "Al", "Al", "Al", "Al", "Sb", "Sb", "Sb", "Sb", "Sb", "Sb", "Al", "Al", "Sb", "Sb", "Al", "Al", "Al", "Al", "Sb", "Sb", "Al", "Al", "Sb", "Sb", "Sb", "Sb", "Sb", "Sb", "Al", "Al", "Al", "Al", "Sb", "Sb", "Sb", "Al", "Al", "Al", "Al", "Pt", "Pt", "Pt", "Pt", "Ga", "Ga", "Ga", "Pt", "Pt", "Pt", "Pt", "Ga", "Ga", "Ga", "Ga", "Ga", "Ga", "Ga", "Ga", "Pt", "Pt", "Pt", "Pt", "Ga", "Ga", "Ga", "Ga", "Pt", "Pt", "Pt", "Pt", "Ga", "Ga", "Ga", "Ga", "Ga", "Ga", "Ga", "Ga", "Pt", "Pt", "Pt", "Pt", "Ga", "Ga", "Ga", "Ga", "Pt", "Pt", "Pt", "Pt", "Ga", "Ga", "Ga", "Ga", "Ga", "Ga", "Ga", "Ga", "Pt", "Pt", "Pt", "Pt", "Ga", "Ga", "Ga", "Ga", "Pt", "Pt", "Pt", "Pt"], "cartesian_positions_angstrom": [[3.322, 9.994, -16.525], [7.691, 9.976, -16.517], [5.463, 3.801, -16.518], [1.072, 3.808, -16.524], [5.553, 1.3, -15.461], [3.217, 7.496, -15.468], [1.19, 1.308, -15.461], [7.575, 7.47, -15.448], [0.995, 6.004, -14.951], [3.39, 12.185, -14.956], [7.768, 12.186, -14.946], [5.393, 5.984, -14.945], [7.632, 4.583, -14.517], [3.259, 4.581, -14.468], [5.503, 10.763, -14.46], [1.137, 10.769, -14.46], [1.1, 3.368, -13.82], [5.533, 3.343, -13.81], [7.625, 9.518, -13.816], [3.264, 9.521, -13.809], [3.375, 1.986, -13.705], [7.75, 1.981, -13.692], [1.013, 8.169, -13.699], [5.375, 8.151, -13.688], [5.319, 5.557, -12.42], [0.873, 5.592, -12.414], [3.52, 11.771, -12.416], [7.873, 11.771, -12.416], [1.545, 1.449, -11.76], [5.892, 1.429, -11.753], [2.839, 7.62, -11.752], [7.228, 7.627, -11.752], [4.455, 4.657, -9.919], [4.294, 10.826, -9.908], [0.077, 4.649, -9.908], [8.666, 10.836, -9.913], [2.23, 3.082, -9.751], [2.144, 9.257, -9.752], [6.593, 3.071, -9.748], [6.521, 9.26, -9.745], [4.41, 12.341, -7.679], [4.336, 6.163, -7.68], [8.705, 6.161, -7.677], [0.042, 12.346, -7.679], [2.237, 1.523, -7.605], [2.14, 7.7, -7.604], [6.512, 7.7, -7.601], [6.604, 1.518, -7.6], [2.185, 3.09, -5.463], [2.185, 9.27, -5.463], [6.555, 3.09, -5.463], [6.555, 9.27, -5.463], [0.0, 10.816, -5.463], [0.0, 4.635, -5.463], [4.37, 10.816, -5.463], [4.37, 4.635, -5.463], [4.37, 6.18, -3.278], [4.37, 0.0, -3.278], [0.0, 6.18, -3.278], [0.0, 0.0, -3.278], [2.185, 1.545, -3.278], [2.185, 7.725, -3.278], [6.555, 1.545, -3.278], [6.555, 7.725, -3.278], [6.555, 9.27, -1.092], [6.555, 3.09, -1.092], [2.185, 9.27, -1.092], [2.185, 3.09, -1.092], [4.37, 4.635, -1.092], [4.37, 10.816, -1.092], [0.0, 4.635, -1.092], [0.0, 10.816, -1.092], [0.0, 0.0, 1.092], [0.0, 6.18, 1.092], [4.37, 0.0, 1.092], [4.37, 6.18, 1.092], [6.555, 7.725, 1.092], [6.555, 1.545, 1.092], [2.185, 7.725, 1.092], [2.185, 1.545, 1.092], [2.185, 3.09, 3.278], [2.185, 9.27, 3.278], [6.555, 3.09, 3.278], [6.555, 9.27, 3.278], [0.0, 10.816, 3.278], [0.0, 4.635, 3.278], [4.37, 10.816, 3.278], [4.37, 4.635, 3.278], [4.37, 6.18, 5.463], [4.37, 0.0, 5.463], [0.0, 6.18, 5.463], [0.0, 0.0, 5.463], [2.185, 1.545, 5.463], [2.185, 7.725, 5.463], [6.555, 1.545, 5.463], [6.555, 7.725, 5.463], [0.018, 4.517, 7.551], [4.389, 4.513, 7.542], [2.165, 9.35, 7.608], [6.536, 9.348, 7.608], [8.719, 10.887, 7.693], [4.35, 10.886, 7.695], [2.199, 2.98, 7.734], [6.57, 2.979, 7.739], [4.368, 6.285, 9.481], [8.743, 6.283, 9.5], [6.574, 7.769, 9.726], [2.205, 7.773, 9.728], [8.718, 12.334, 9.977], [4.34, 12.33, 9.985], [2.159, 1.529, 10.069], [6.528, 1.52, 10.075], [8.579, 4.588, 11.55], [4.214, 4.608, 11.529], [0.222, 10.554, 12.056], [4.587, 10.557, 12.075], [6.347, 3.204, 12.258], [6.729, 8.801, 12.264], [2.0, 3.219, 12.261], [2.36, 8.797, 12.27], [0.033, 7.13, 13.04], [4.409, 7.113, 13.032], [3.822, 1.415, 14.107], [1.395, 10.934, 14.435], [5.77, 10.915, 14.464], [8.224, 4.444, 14.443], [3.862, 4.4, 14.492], [3.493, 9.571, 14.64], [7.868, 9.585, 14.633], [6.074, 3.143, 14.689], [1.683, 3.165, 14.722], [8.181, 1.788, 15.135], [1.466, 8.288, 15.246], [5.846, 8.264, 15.236], [8.181, 6.636, 15.64], [3.825, 6.598, 15.638], [1.611, 0.561, 15.791], [5.895, 0.549, 15.833], [6.041, 5.229, 16.098], [1.644, 5.254, 16.096], [8.088, 11.52, 16.194], [3.717, 11.508, 16.228], [8.109, 8.918, 17.219], [3.744, 8.903, 17.212], [5.898, 2.727, 17.321], [1.592, 2.723, 17.333], [5.978, 7.448, 17.634], [1.604, 7.451, 17.636], [8.101, 1.26, 17.78], [3.725, 1.264, 17.837], [8.137, 6.054, 18.171], [1.55, 12.262, 18.248], [3.77, 6.066, 18.171], [5.916, 12.266, 18.267], [3.744, 10.834, 18.798], [5.941, 4.75, 18.791], [8.12, 10.861, 18.789], [1.556, 4.753, 18.79], [5.931, 9.423, 19.158], [8.117, 3.288, 19.174], [1.551, 9.422, 19.16], [3.75, 3.306, 19.195], [5.948, 6.904, 20.295], [8.133, 0.703, 20.332], [1.572, 6.903, 20.293], [3.758, 0.712, 20.341], [8.127, 5.452, 20.73], [1.587, 11.617, 20.732], [3.759, 5.461, 20.711], [5.934, 11.616, 20.734], [1.568, 4.077, 21.263], [3.758, 10.233, 21.273], [5.939, 4.078, 21.265], [8.131, 10.227, 21.251], [5.944, 8.875, 21.797], [8.127, 2.698, 21.796], [1.57, 8.872, 21.796], [3.754, 2.701, 21.812], [8.118, 7.426, 22.219], [1.576, 1.248, 22.22], [3.754, 7.429, 22.2], [5.95, 1.249, 22.217], [8.114, 4.865, 23.361], [1.582, 11.037, 23.365], [3.742, 4.866, 23.343], [5.943, 11.035, 23.365], [1.556, 3.42, 23.741], [3.76, 9.58, 23.756], [5.931, 3.423, 23.741], [8.134, 9.607, 23.74], [3.782, 2.03, 24.31], [5.917, 8.196, 24.3], [8.148, 2.029, 24.301], [1.538, 8.192, 24.299], [8.072, 6.856, 24.858], [1.631, 0.669, 24.852], [3.702, 6.842, 24.848], [5.99, 0.668, 24.846]]}}], "notes_on_the_results": {"notes": ["the search could add or remove atoms at the chemical potentials given, as if from a reservoir, and the interface energy includes what that gained; had the two crystals been their only source, with pure elements left over, the same cells would give 0.76 J/m², or less if those elements reacted in turn"]}, "run_times": ["structure search with the learned potential PET-MAD, 3 runs (198 to 209 atoms): 927 to 1,196 s each on 16 vCPUs (AMD EPYC).", "r²SCAN relaxation in our DFT code, 2 runs (198 to 209 atoms): 215 to 235 s each on 60 vCPUs (Intel Xeon).", "r²SCAN single point in our DFT code (209 atoms): 634 s on 60 vCPUs (Intel Xeon).", "r²SCAN single point in our DFT code (198 atoms): 182 s on 60 vCPUs (Intel Xeon)."]}